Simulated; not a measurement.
{"formula": "SnTe2Se", "space_group": "Cmcm", "property": "band gap", "method": {"name": "HSE06, without phonons or spin–orbit coupling, but for the values that name the coupling", "program": "dft", "known_error": "In our tests HSE06 closed several narrow gaps, of up to 0.3 eV, and an optical one of 0.75 eV. A zero can also be false where the real crystal has a lower symmetry."}, "notes": ["The calculation keeps the crystal's symmetry, so it could miss a gap that needs orbitals or charges to order, or atoms to pair."], "values": {"band_gap_eV": 0.0, "band_gap_with_spin_orbit_eV": 0.0}, "structure": {"cell": {"a": 4.122, "b": 28.124, "c": 4.214}, "sites": [["Sn", "4c", 0, 0.1989, 0.25], ["Te", "4c", 0, 0.0813, 0.25], ["Te", "4c", 0, 0.4441, 0.25], ["Se", "4c", 0, 0.3001, 0.25]], "relaxed_in": "r²SCAN+rVV10", "starting_structure": "a calculated one from the Alexandria database"}, "ground_state": {"method": "r²SCAN+rVV10", "program": "dft", "energy_above_hull_meV_per_atom": 69, "band_gap_eV": 0.0, "band_gap_with_spin_orbit_eV": 0.0, "magnetic_order": "none"}, "notes_on_the_results": {"notes": ["When HSE06 is made self-consistent with spin–orbit coupling, there is still no gap."]}, "run_times": {"this_property": ["HSE06 single point with band energies (8 atoms, 100 k-points, bands at 11 k-points): 34 s on 16 vCPUs (AMD EPYC).", "r²SCAN+SOC single point with band energies (8 atoms, 120 k-points, with a search for the band edges over many further k-points): 16 s on 16 vCPUs (AMD EPYC).", "HSE06+SOC single point with band energies (8 atoms, 100 k-points, bands at 1 k-point): 2.1 min on 32 vCPUs (AMD EPYC).", "r²SCAN single point, 2 runs (8 atoms): 9 s (60 k-points) and 25 s (480 k-points) on 4 vCPUs (AMD EPYC).", "r²SCAN single point with band energies (8 atoms, 200 k-points, bands at 179 k-points): 13 s on 16 vCPUs (AMD EPYC).", "Together these used 86 vCPU-minutes."]}}